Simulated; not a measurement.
{"property": "core-level binding energies and their shifts (XPS)", "surface": "hydroxylated monoclinic ZrO₂(-111), with 4.5 bridging OH per nm²", "species": "Si2Cl6 (hexachlorodisilane), adsorbed whole. 2 of its Cl are each bonded to 1 Zr of the surface; 1 of its Si is bonded to 2 O of the surface. It accepts 3 hydrogen bonds. Within the slab 1 Zr–O bond opened.", "structure_from": "r²SCAN+rVV10 in our DFT code relaxed it, after a search with a learned potential. It's the lowest structure found in which the adsorbate stays whole, and its reactions, which may lead lower, weren't searched for. In that functional it lies at -2.53 eV from the clean slab and the free adsorbate.", "series": ["Core levels after adsorption of Si2Cl6 on hydroxylated crystalline oxides, changing the oxide", "Core levels after adsorption of Si2Cl6 on monoclinic ZrO₂(-111), changing how the surface is ended"], "slab": "The slab was cut from the bulk crystal, with 3 trilayers, of which the lowest is held. Water was split on it, at places that were sought with the learned potential PET-MAD and ranked in r²SCAN+rVV10. Its back has the same ending, which is held too. Here its cell has 12 H, 78 O, 36 Zr, 2 Si and 6 Cl in all, on 1.33 nm², which makes 0.75 of the added species per nm². Every OH bridges two Zr, whereas half of those on the like face of HfO₂ are terminal, so the two differ in their sites as well as their cation.", "definition": "A binding energy is the energy that takes one electron out of that atom's core shell, with the other electrons relaxed and the nuclei held, as in the main line of an X-ray photoelectron spectrum (XPS). It counts from the clean face's vacuum level, with the substrate's own lines held where they are on the clean face, as spectra are aligned in practice. A measured spectrum counts from the sample's Fermi level, and so lies several eV lower, so it's the distances between the lines here, the substrate's included, that compare with one. A shift is this line less the other, so that a positive one is a higher binding energy. Its initial-state part is the change in the depth of the shell's Kohn–Sham level without a hole, and its final-state part is the rest, which is negative where the hole is better screened. Satellites, multiplets and vibrations are left out.", "method": "Plane-wave PAW DFT in VASP 6.6.1, in r²SCAN, HSE06 and PBEsol, all on that one structure, with a cutoff of 450 eV, real-space projectors, Gaussian smearing of 0.05 eV, the Γ point, and the Coulomb kernel cut off across the vacuum. The PAW files are H, O, Zr_sv, Si_GW and Cl_GW. Each energy is the difference of two self-consistent total energies, with and without the hole (ΔSCF). The hole is spherical and has no spin, and the rest of the core is frozen. The runs have no spin. The electron leaves the slab. Our own classical correction turns the thin slab, with a hole in every cell, into a thick solid with one hole. It treats the hole as a charge in a layered dielectric (after Komsa and Pasquarello, Phys. Rev. Lett. 110, 095505, 2013), whose permittivity is the slab's own answer to a field in r²SCAN. With a hole the bands' fillings are held, with few or no empty bands, so VASP's warnings of too few bands and of their order are expected. The energy is minimised until a step gains under 3 meV, or for at most 16 steps (twice, if those still gain over 30), in PBEsol from the ground state's orbitals, and then in each other functional from the last one's. That aims at the state which grows out of the ground state, though where the hole pulls an empty level down, electrons can drift into it. Charges are Bader's, from critic2, and count the hole's own. They're only a rough guide to a shift, since a hole makes its atom's basin swell, and the border between two atoms of one element moves easily. So a species' gain of Bader electrons overstates what the hole draws from the slab, most of all where its atom is bonded to the surface. A bond here is a distance within about 0.4 Å of the sum of two covalent radii.", "scale": "The calculation gives only differences, so each functional is made to match one measured line of each element, which no shift depends on: Si 2p3/2 at 107.1 eV in SiH4 gas (our estimate from the 107.3 eV that Ozaki et al., 2016 give for Si 2p, which we take for the doublet's centre); Cl 2p3/2 at 207.39 eV in HCl gas (as given by Beach, 1985); Zr 3d5/2 at 178.8 eV from the Fermi level in zirconium (as given by the X-Ray Data Booklet), with HSE06 made to match r²SCAN on ZrCl4 gas instead; O 1s at 539.9 eV in H2O gas (as given by Ozaki et al., 2016). ", "known_errors": "Our lab check was on OH, water and small molecules on oxides, half of them on TiO₂. r²SCAN missed 14 measured shifts between two lines of one element in one sample by 0.30 eV on average, or 11% of their mean size (HSE06 by 0.31 eV and PBEsol by 0.29 eV), and by 1.1 at most, and had the right sign in 14 of the 14 of 0.2 eV or more. It missed 4 distances between lines of unlike elements by 0.34 eV on average, or 0.16% (HSE06 by 0.26 eV and PBEsol by 0.53 eV), and by 0.5 at most. That met our own marks. It had no case like this one, with such a species on this sort of substrate, so these values' errors may be larger. A transition metal's own line in a compound is less sure: r²SCAN missed 6 measured shifts of Ti, Cr, Fe and Co between gases by 0.45 eV on average, or 18% (HSE06 by 0.30 eV). The scale of Zr is set in a metallic crystal, and carries over to other materials less well. On such scales r²SCAN's binding energies of gases were off from measurements by -0.1 to +0.1 eV for Sn, -1.2 to -0.3 eV for Ti, -1.1 to -0.3 eV for Cr, +0.3 to +0.4 eV for Fe and +0.2 to +0.9 eV for Co (at most 0.3%), and no other element was tested. A distance between such a line and another element's has that error too, and shifts between like compounds should be surer. On the molecules by which we chose the PAW files, r²SCAN's shifts differed on average from those of all-electron PySCF, whose whole core relaxes, by 0.18 eV for Si (7%; 6 molecules; 0.11 eV in the final-state part alone), 0.09 eV for Cl (3%; 7 molecules; 0.03 eV in the final-state part alone), 0.05 eV for Zr (2%; 4 molecules; 0.05 eV in the final-state part alone) and 0.03 eV for O (2%; 8 molecules; 0.05 eV in the final-state part alone). In tests on a few insulators and semiconductors, a line moved by 0.03 eV on average and 0.16 at most with the holes twice as far apart, at the same coverage (21 holes, in PBEsol); by 0.03 eV on average and 0.10 at most with a thicker slab (9 holes, in PBEsol); by 0.01 eV on average and 0.08 at most with a finer k-mesh (15 holes, in PBEsol); by 0.03 eV on average and 0.13 at most with a cutoff of 600 eV and exact projectors (9 holes, in r²SCAN). Between our thin slabs of one compound, the distance of the substrate's own lines from each other varies by up to about 0.4 eV (0.7 in SrTiO₃). No shift of a surface species from a free molecule was checked against measurements, and such a one also has the error of the face's vacuum level. The lines are for this coverage, and include the field of the species in the other cells. In three PBEsol tests outside metals, a quarter of the coverage moved a line by 0.14 to 0.37 eV, or 14 to 27% of the species' change to the vacuum level. A line also depends on its structure: bonds 0.02 Å shorter moved one molecule's Hf 4f by 0.22 eV.", "doubts_on_the_structure": ["It counts as whole, but has 1 Si–Cl bond stretched by over 18%, and so has gone part of the way to a reaction."], "substrate": {"about": "Its own lines are of a hole on one atom near the clean slab's middle, which is only 5 Å under its outermost atoms, moved by their initial-state shifts to the mean of that element's atoms there.", "binding_energy_eV": {"Zr 3d5/2": {"r²SCAN": 186.1, "HSE06": 186.12, "PBEsol": 185.78}, "O 1s": {"r²SCAN": 534.66, "HSE06": 534.63, "PBEsol": 534.83}}, "standard_deviation_of_those_atoms'_levels_in_r²SCAN_eV": {"Zr": 0.05, "O": 0.22}, "electronic_permittivity_in_the_slab's_middle_in_r²SCAN": 4.9, "change_of_the_vacuum_level_from_the_clean_face's_in_r²SCAN_eV": 1.15}, "lines": [{"line": "Si 2p3/2", "atom": "Si1", "which_is": "Si in Si2Cl6, bonded to 2 Cl and Si, and to 2 O of the surface", "atoms_like_it_with_itself": 1, "bond_lengths_ang": {"Cl": [2.21, 2.25], "Si": [2.39], "surface O": [1.73, 1.76]}, "height_over_the_clean_face's_outermost_heavy_atom_ang": 1.1, "binding_energy_eV": {"r²SCAN": 106.96, "HSE06": 107.12, "PBEsol": 106.8}, "shifts": [{"from": "free Si2Cl6's Si bonded to 3 Cl and Si", "eV": {"r²SCAN": -2.22, "HSE06": -2.18, "PBEsol": -2.25}, "initial-state_part_in_r²SCAN_eV": -0.98, "final-state_part_in_r²SCAN_eV": -1.24}], "in_r²SCAN": {"bader_charge_without_and_with_the_hole_e": [2.53, 1.73], "species'_gain_of_bader_electrons_with_the_hole": 0.4, "correction_for_the_hole's_images_already_included_eV": 2.75}}, {"line": "Cl 2p3/2", "atom": "Cl2", "which_is": "Cl in Si2Cl6, bonded to Zr of the surface", "atoms_like_it_with_itself": 1, "bond_lengths_ang": {"surface Zr": [2.66]}, "height_over_the_clean_face's_outermost_heavy_atom_ang": 0.7, "binding_energy_eV": {"r²SCAN": 203.15, "HSE06": 203.14, "PBEsol": 203.17}, "shifts": [{"from": "free Si2Cl6's Cl bonded to Si", "eV": {"r²SCAN": -3.31, "HSE06": -3.32, "PBEsol": -3.25}, "initial-state_part_in_r²SCAN_eV": -1.68, "final-state_part_in_r²SCAN_eV": -1.63}], "in_r²SCAN": {"bader_charge_without_and_with_the_hole_e": [-0.73, -0.03], "species'_gain_of_bader_electrons_with_the_hole": 0.19, "correction_for_the_hole's_images_already_included_eV": 2.64}}, {"line": "Si 2p3/2", "atom": "Si3", "which_is": "Si in Si2Cl6, bonded to 3 Cl and Si", "atoms_like_it_with_itself": 1, "bond_lengths_ang": {"Cl": [2.04, 2.04, 2.1], "Si": [2.39]}, "height_over_the_clean_face's_outermost_heavy_atom_ang": 3.4, "binding_energy_eV": {"r²SCAN": 106.68, "HSE06": 106.81, "PBEsol": 106.6}, "shifts": [{"from": "free Si2Cl6's Si bonded to 3 Cl and Si", "eV": {"r²SCAN": -2.5, "HSE06": -2.49, "PBEsol": -2.46}, "initial-state_part_in_r²SCAN_eV": -1.5, "final-state_part_in_r²SCAN_eV": -1.0}], "in_r²SCAN": {"bader_charge_without_and_with_the_hole_e": [1.94, 1.37], "species'_gain_of_bader_electrons_with_the_hole": 0.16, "correction_for_the_hole's_images_already_included_eV": 2.99}}, {"line": "Cl 2p3/2", "atom": "Cl4", "which_is": "Cl in Si2Cl6, bonded to Si, and to Zr of the surface", "atoms_like_it_with_itself": 1, "bond_lengths_ang": {"Si": [2.21], "surface Zr": [3.15]}, "hydrogen_bonds": ["accepted from O, 2.42 Å from the H"], "height_over_the_clean_face's_outermost_heavy_atom_ang": 1.3, "binding_energy_eV": {"r²SCAN": 203.55, "HSE06": 203.55, "PBEsol": 203.57}, "shifts": [{"from": "free Si2Cl6's Cl bonded to Si", "eV": {"r²SCAN": -2.91, "HSE06": -2.92, "PBEsol": -2.85}, "initial-state_part_in_r²SCAN_eV": -1.52, "final-state_part_in_r²SCAN_eV": -1.39}], "in_r²SCAN": {"bader_charge_without_and_with_the_hole_e": [-0.76, -0.03], "species'_gain_of_bader_electrons_with_the_hole": 0.16, "correction_for_the_hole's_images_already_included_eV": 2.71}}, {"line": "Cl 2p3/2", "atom": "Cl5", "which_is": "Cl in Si2Cl6, bonded to Si", "atoms_like_it_with_itself": 1, "bond_lengths_ang": {"Si": [2.25]}, "hydrogen_bonds": ["accepted from O, 2.06 Å from the H"], "height_over_the_clean_face's_outermost_heavy_atom_ang": 1.3, "binding_energy_eV": {"r²SCAN": 202.99, "HSE06": 202.98, "PBEsol": 203.04}, "shifts": [{"from": "free Si2Cl6's Cl bonded to Si", "eV": {"r²SCAN": -3.46, "HSE06": -3.49, "PBEsol": -3.38}, "initial-state_part_in_r²SCAN_eV": -1.99, "final-state_part_in_r²SCAN_eV": -1.47}], "in_r²SCAN": {"bader_charge_without_and_with_the_hole_e": [-0.74, -0.03], "species'_gain_of_bader_electrons_with_the_hole": 0.16, "correction_for_the_hole's_images_already_included_eV": 2.74}}, {"line": "Cl 2p3/2", "atom": "Cl6", "which_is": "Cl in Si2Cl6, bonded to Si", "atoms_like_it_with_itself": 3, "bond_lengths_ang": {"Si": [2.04]}, "height_over_the_clean_face's_outermost_heavy_atom_ang": 4.6, "binding_energy_eV": {"r²SCAN": 204.09, "HSE06": 204.09, "PBEsol": 204.08}, "shifts": [{"from": "free Si2Cl6's Cl bonded to Si", "eV": {"r²SCAN": -2.37, "HSE06": -2.37, "PBEsol": -2.34}, "initial-state_part_in_r²SCAN_eV": -1.47, "final-state_part_in_r²SCAN_eV": -0.9}], "in_r²SCAN": {"bader_charge_without_and_with_the_hole_e": [-0.73, 0.02], "species'_gain_of_bader_electrons_with_the_hole": 0.14, "range_of_the_like_atoms'_initial-state_shifts_from_this_one_eV": [-0.02, 0.24], "correction_for_the_hole's_images_already_included_eV": 3.1}}, {"line": "Zr 3d5/2", "atom": "Zr7", "which_is": "surface Zr bonded to 6 O, and to Cl of the species", "atoms_like_it_with_itself": 2, "bond_lengths_ang": {"O": [2.0, 2.11, 2.13, 2.18, 2.22, 2.3], "species Cl": [2.66]}, "height_over_the_clean_face's_outermost_heavy_atom_ang": -1.7, "binding_energy_eV": {"r²SCAN": 186.29, "HSE06": 186.32, "PBEsol": 185.93}, "shifts": [{"from": "the substrate's own line", "eV": {"r²SCAN": 0.18, "HSE06": 0.2, "PBEsol": 0.15}, "initial-state_part_in_r²SCAN_eV": 0.17, "final-state_part_in_r²SCAN_eV": 0.01}], "in_r²SCAN": {"bader_charge_without_and_with_the_hole_e": [2.62, 2.66], "correction_for_the_hole's_images_already_included_eV": 2.41}}, {"line": "O 1s", "atom": "O8", "which_is": "surface O bonded to 3 Zr, and to Si of the species", "atoms_like_it_with_itself": 1, "bond_lengths_ang": {"Zr": [2.3, 2.36, 2.51], "species Si": [1.73]}, "height_over_the_clean_face's_outermost_heavy_atom_ang": -0.6, "binding_energy_eV": {"r²SCAN": 535.54, "HSE06": 535.57, "PBEsol": 535.63}, "shifts": [{"from": "the substrate's own line", "eV": {"r²SCAN": 0.88, "HSE06": 0.94, "PBEsol": 0.8}, "initial-state_part_in_r²SCAN_eV": 0.55, "final-state_part_in_r²SCAN_eV": 0.33}], "in_r²SCAN": {"bader_charge_without_and_with_the_hole_e": [-1.52, -0.92], "correction_for_the_hole's_images_already_included_eV": 2.53}}, {"line": "O 1s", "atom": "O9", "which_is": "surface O bonded to H and Zr, and to Si of the species", "atoms_like_it_with_itself": 1, "bond_lengths_ang": {"H": [0.97], "Zr": [2.2], "species Si": [1.76]}, "hydrogen_bonds": ["donated to Cl, 2.25 Å from the H"], "height_over_the_clean_face's_outermost_heavy_atom_ang": 0.9, "binding_energy_eV": {"r²SCAN": 536.92, "HSE06": 536.92, "PBEsol": 536.91}, "shifts": [{"from": "the substrate's own line", "eV": {"r²SCAN": 2.25, "HSE06": 2.29, "PBEsol": 2.08}, "initial-state_part_in_r²SCAN_eV": 1.11, "final-state_part_in_r²SCAN_eV": 1.14}], "in_r²SCAN": {"bader_charge_without_and_with_the_hole_e": [-1.44, -0.91], "correction_for_the_hole's_images_already_included_eV": 2.69}}], "agreement_of_the_functionals": {"shifts_whose_sign_they_agree_on": 9, "shifts_whose_sign_they_disagree_on": 0, "their_mean_span": "0.09 eV, or 4% of the shifts' mean size"}, "clean_face's_top_atoms'_binding_energies_in_r²SCAN_eV": ["O bonded to H and 2 Zr, 0.0 Å deep: 535.68", "O bonded to H and 2 Zr, 0.3 Å deep: 536.22", "Zr bonded to 7 O, 1.2 Å deep: 186.55", "O bonded to 3 Zr, 1.2 Å deep: 534.07", "Zr bonded to 6 O, 1.7 Å deep: 185.88", "O bonded to 4 Zr, 2.6 Å deep: 534.58", "Zr bonded to 7 O, 2.0 Å deep: 186.24", "O bonded to 3 Zr, 1.8 Å deep: 534.34", "O bonded to 3 Zr, 2.8 Å deep: 534.17"], "structure": {"about": "In Å, with z along the outward normal. The atoms with lines are numbered, and the rest of the species and the slab's nearest atoms follow.", "cell_ang": [[11.97, 0.0, 0.0], [-4.981, 11.115, 0.0], [0.0, 0.0, 25.0]], "atoms": ["Si1 0.00 0.00 0.00", "Cl2 -2.05 1.44 -0.40", "Si3 -0.41 0.46 2.30", "Cl4 1.71 -1.38 0.23", "Cl5 -1.41 -1.74 0.26", "Cl6 0.72 -0.68 3.57", "Zr7 -1.95 0.30 -2.81", "O8 0.02 -0.16 -1.72", "O9 0.88 1.51 -0.20", "Cl 0.15 2.45 2.65", "Cl -2.34 0.34 2.93", "H 0.72 2.18 0.48", "O -3.81 -0.30 -2.40", "H -3.06 -2.40 -0.78", "O -1.39 -1.65 -3.38", "O -3.05 2.11 -3.09", "O -0.56 1.81 -3.55", "Zr 1.25 1.93 -2.33", "O -2.27 0.20 -5.00", "H 2.92 0.53 -0.61", "Zr 0.68 -2.24 -2.62", "O 3.00 0.90 -1.50", "H -2.91 3.94 -0.61", "H 4.22 -1.66 -0.62", "O 0.09 3.71 -1.99", "O -3.60 -2.92 -1.40", "O -0.61 -3.75 -2.05", "O 2.62 -1.59 -2.88", "O 2.18 1.02 -3.91", "Zr -5.02 1.49 -2.78", "O -2.88 4.51 -1.38", "O 2.59 3.48 -2.34", "Zr -1.13 -1.63 -5.51", "Zr -1.73 3.70 -3.04", "O 4.70 -2.35 -1.11"]}, "run_times": ["the ground state of a slab in VASP, in PBEsol and then r²SCAN and then HSE06, with its answer to a field (134 atoms): 4,972 s on 16 vCPUs (AMD EPYC).", "a core hole of a slab in VASP, in PBEsol and then r²SCAN and then HSE06, 9 runs (134 atoms): 1,885 to 2,864 s each on 16 vCPUs (AMD EPYC, Intel Xeon)."]}